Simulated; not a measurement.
{"formula": "C8H4Br6", "space_group": "P2_1/c", "property": "effective masses", "method": {"name": "r²SCAN+rVV10 without spin–orbit coupling or phonons, as the bare bands' conductivity masses, averaged over each edge's carriers at 300 K", "program": "The DFT code and BoltzTraP2 26.3.1", "known_error": "We have no test on crystals of molecules, whose masses depend strongly on the functional, and whose real carriers often hop as small polarons."}, "notes": ["A carrier's mass is the harmonic mean over directions.", "The distance to the next band is the least at one k-point, among the states within 0.1 eV of the edge.", "Coordinates of k are in the reciprocal axes of the conventional cell.", "The remaining notes are on the crystal's structure and ground state.", "In a crystal of molecules, the gap in r²SCAN+rVV10 was typically 35 to 45% narrower than by G₀W₀ in our tests."], "values": {"electron_mass_mₑ": 2.2, "electron_masses_by_direction_mₑ": {"at 12° from the normal to the bc plane": 1.4, "along b": 2.7, "at 12° from c": 3.2}, "electron_density_of_states_mass_mₑ": 2.2, "effective_density_of_conduction_states_at_300_K_per_cm3": 8.3e+19, "conduction_bottom_at": "zone-boundary point k = (0.5, 0, 0)", "distance_to_the_next_conduction_band_eV": 0.07, "hole_mass_mₑ": 2.4, "hole_masses_by_direction_mₑ": {"along b": 1.5, "along [10−1]": 2.2, "at 22° from the normal to the bc plane": 8.6}, "hole_density_of_states_mass_mₑ": 3.8, "effective_density_of_valence_states_at_300_K_per_cm3": 1.9e+20, "valence_top_at": "near k = (0.41, 0, −0.18)", "distance_to_the_next_valence_band_eV": 0.0}, "structure": {"cell": {"a": 6.263, "b": 9.756, "c": 11.205, "beta": 119.5}, "sites": [["C", "4e", 0.0505, 0.0981, 0.1023], ["C", "4e", 0.1146, 0.2049, 0.2113], ["C", "4e", 0.1863, 0.5472, 0.4775], ["C", "4e", 0.2353, 0.0499, 0.078], ["H", "4e", 0.3341, 0.5839, 0.4624], ["H", "4e", 0.4207, 0.088, 0.1389], ["Br", "4e", 0.1479, 0.7515, 0.7491], ["Br", "4e", 0.204, 0.1231, 0.6548], ["Br", "4e", 0.4005, 0.1449, 0.3847]], "relaxed_in": "r²SCAN+rVV10", "starting_structure": "a measured one from the Crystallography Open Database"}, "ground_state": {"method": "r²SCAN+rVV10", "program": "dft", "energy_above_hull_meV_per_atom": 214, "magnetic_order": "none"}, "notes_on_the_results": {"notes": ["The valence band comes within 0.02 eV of its top at the zone-boundary point k = (0.5, 0, 0) too."]}, "run_times": {"this_property": ["r²SCAN+rVV10 single point with band energies, 7 runs (36 atoms, 16 k-points): from 9 s (bands at 1 k-point) to 77 s (bands at 320 k-points) on 16 vCPUs (Intel Xeon), summing to 4.3 min.", "BoltzTraP2, band interpolation and Boltzmann transport (36 atoms, 12 bands, 526 irreducible k-points): 13 s on 4 vCPUs (Intel Xeon).", "Together these used 70 vCPU-minutes."]}}